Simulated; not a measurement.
{"formula": "GaPaI6", "space_group": "C2/m", "property": "band gap", "method": {"name": "HSE06, without phonons or spin–orbit coupling, but for the values that name the coupling", "program": "dft", "known_error": "In our three tests on gaps that end in an empty f level, HSE06 without spin–orbit coupling lay 0 to 1.1 eV above the measured optical gap."}, "notes": ["The change that spin–orbit coupling makes to the gap is from HSE06 made self-consistent with it.", "Coordinates of k are in the reciprocal axes of the conventional cell.", "The remaining notes are on the crystal's structure and ground state.", "Few compounds of Pa have been made, so a missing competing phase is likelier than usual."], "values": {"band_gap_eV": 1.72, "gap_type": "indirect", "valence_top_at": "zone-boundary point k = (0, 0, 0.5)", "conduction_bottom_at": "zone-boundary point k = (0.5, 0.5, −0.5)", "least_direct_gap_eV": 1.84, "least_direct_gap_at": "zone-boundary point k = (0, 0, 0.5)", "band_gap_with_spin_orbit_eV": 1.56, "least_direct_gap_with_spin_orbit_eV": 1.66}, "structure": {"cell": {"a": 7.638, "b": 12.467, "c": 7.537, "beta": 107.49}, "sites": [["Ga", "2a", 0, 0, 0], ["Pa", "2d", 0, 0.5, 0.5], ["I", "4i", 0.2504, 0, 0.7292], ["I", "8j", 0.2277, 0.3352, 0.7434]], "relaxed_in": "r²SCAN+rVV10", "starting_structure": "a calculated one from the Alexandria database"}, "ground_state": {"method": "r²SCAN+rVV10", "program": "dft", "energy_above_hull_meV_per_atom": 29, "band_gap_eV": 0.99, "band_gap_with_spin_orbit_eV": 0.84, "magnetic_order": "none"}, "run_times": {"this_property": ["HSE06 single point with band energies, 2 runs (8 atoms): 2.1 min (18 k-points, bands at 1 k-point) and 2.5 min (45 k-points, bands at 7 k-points) on 16 vCPUs.", "HSE06+SOC single point with band energies (8 atoms, 18 k-points, bands at 1 k-point): 8.0 min on 32 vCPUs (Intel Xeon).", "Together these used 5.5 vCPU-hours."]}}